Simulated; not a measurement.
{"formula": "Ba2AuP", "space_group": "R3m", "property": "refractive index and optical absorption", "method": {"name": "r²SCAN+rVV10 by independent particles, moved to HSE06's gap, without excitons, local fields, phonons or spin–orbit coupling", "program": "dft", "known_error": "In our tests on 54 crystals with direct gaps over 1.2 eV, it missed the refractive index measured below the gap by 3% on average, while Abbe numbers were about a quarter too high, and absorption near the edge was often only half the measured."}, "notes": ["If p, d or f levels of Au form a band edge, spin–orbit coupling mixes them, which can brighten a weak or forbidden transition, though not one that parity forbids, and can shrink the spread between polarisations.", "The onsets share the error of HSE06's gap. In our tests on 150 semiconductors to which it gave 1 to 4 eV, HSE06 missed the measured gap by 0.3 eV on average, and was up to about 1 eV too narrow in ionic ones.", "Coordinates of k are in the reciprocal axes of the conventional cell."], "caution": "Some of these results are doubtful; see the notes after them.", "structure": {"cell": {"a": 4.596, "c": 23.549}, "sites": [["Ba", "3a", 0, 0, 0], ["Ba", "3a", 0, 0, 0.1875], ["Au", "3a", 0, 0, 0.4279], ["P", "3a", 0, 0, 0.5932]], "relaxed_in": "r²SCAN+rVV10", "starting_structure": "a calculated one from the Alexandria database"}, "values": {"refractive_index_at_long_wavelengths": 3.05, "electronic_permittivity": 9.32, "refractive_index_at_589_nm": 3.71, "refractive_index_at_589_nm_by_polarisation": {"across c": 3.26, "along c": 4.48}, "birefringence_at_long_wavelengths": 0.257, "birefringence_at_589_nm": 1.22, "abbe_number": null, "onset_of_direct_absorption_at_1_per_μm_eV": 1.33, "onset_above_band_gap_eV": 0.11, "onset_of_direct_absorption_at_10_per_μm_eV": 1.57, "direct_absorption_at_589_nm_per_μm": 21, "efficiency_of_an_ideal_solar_cell_0.5_μm_thick_by_direct_absorption_percent": 29.8}, "ground_state": {"method": "r²SCAN+rVV10", "program": "dft", "energy_above_hull_meV_per_atom": 102, "magnetic_order": "none"}, "notes_on_the_results": {"notes": ["Every transition is moved up by 0.33 eV, which makes the least direct gap 1.32 eV, as in HSE06. The band gap in HSE06 is 1.22 eV, and without phonons nothing is absorbed between the two.", "The transition across r²SCAN+rVV10's least direct gap, at the zone-boundary point k = (0, 0.5, 1), is weak: its Kane energy 2|p|²/m is 0.50 eV, as a mean over polarisations (0.75 across c and 0.00 along c). The first transition at that point whose mean Kane energy is 1 eV or more lies 0.71 eV higher.", "Some polarisation reaches 1 per μm at 1.32 eV, and at 1.48 eV all of them do, a spread of 0.16 eV. By axis, it is first reached at 1.32 eV across c and 1.48 eV along c.", "Up to 8 eV, the mean ε₂, smoothed by 0.1 eV, has 5 peaks, of which the lowest in energy and the most prominent are 8.2 at 1.8 eV, 12 at 2.6 eV, 11 at 3.9 eV and 6.5 at 6.1 eV.", "Light of 589 nm lies above the direct gap, so the index there is the real part of a complex one, which we haven't tested and which can change fast with the wavelength. The mean index rises by 0.4534 from 656 to 486 nm, for an Abbe number of 6.0, which doesn't count, since the crystal absorbs at or near those wavelengths.", "Sunlight (AM1.5G) offers 38.8 mA/cm² above the band gap of 1.22 eV, of which a film 500 nm thick on a mirror, with no reflection at its front, absorbs 34.9 by direct transitions. With only the radiative loss of a perfect absorber with that gap, a film's efficiency would be 29.8%.", "Spin–orbit coupling, which is left out, narrows the least direct gap by 0.05 eV, and may move the onsets by as much.", "The remaining notes are on the crystal's structure and ground state.", "Another structure of this formula, one built by analogy with a form of Ba₂AuAs, in space group Fm-3m, lies 69 meV per atom below the crystal.", "At its size, the gap in r²SCAN+rVV10 is typically 20 to 40% too narrow, by our tests, and can be under half the real one."]}, "run_times": {"this_property": ["HSE06 single point with band energies (4 atoms, 108 k-points, bands at 6 k-points): 20 s on 16 vCPUs (AMD EPYC).", "r²SCAN+rVV10 single point with independent-particle optics (4 atoms, 256 k-points, 58 bands, k·p interpolation between the k-points): 32 s on 4 vCPUs (AMD EPYC).", "r²SCAN+rVV10 single point with independent-particle optics (4 atoms, 256 k-points, 1 k-point for the optics, 18 empty bands): 23 s on 4 vCPUs (AMD EPYC).", "Together these used 9.0 vCPU-minutes."]}}